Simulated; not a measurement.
{"formula": "Ba4AuZn", "space_group": "P4/mmm", "property": "relaxed structure and formation energy", "method": {"name": "r²SCAN+rVV10", "program": "dft", "known_error": "On layered crystals in our tests, it missed measured formation enthalpies by 0.08 eV per atom and volumes by 1.9% on average. Its competing phases and elements may have used any of our builds. Put on one zero, their energies agreed within 0.13 meV per atom in nine of ten, but about one magnetic run in fifty ended in another state."}, "notes": ["A learned potential took the relaxation's first steps, and DFT finished it. No distortion of lower symmetry was looked for, except any that an order of spins or orbitals brings, so the crystal may be unstable against one.", "The values with spin–orbit coupling rest on a further run, with no atom moved and the spins started along c. All the others leave it out.", "The hull is built from a list of measured and predicted phases of these elements, in the same method. Most of those were relaxed by a learned potential and then loosely by DFT, which in a few left the potential's cell as it was.", "In our tests the cohesive energies of 22 transition metals missed by 0.4 eV per atom on average, and a compound carries its elements' errors in proportion.", "The states at the Fermi level are averaged over about 0.1 eV.", "A label such as Ba1 counts that element's sites, in the structure's order.", "The formation energy is relative to bcc Ba, fcc Au and hcp Zn.", "Our list of phases has no other structure of this formula, so none was compared."], "caution": "Some of these results are doubtful; see the notes after them.", "values": {"formation_energy_eV_per_atom": -0.332, "energy_above_hull_meV_per_atom": 2, "cohesive_energy_eV_per_atom": 2.73, "band_gap_eV": 0.0, "states_at_fermi_level_per_eV_per_atom": 0.93, "unenhanced_sommerfeld_coefficient_mJ_per_K2_per_mol_of_atoms": 2.2, "density_g_per_cm3": 5.39, "volume_Å3_per_atom": 41.67, "magnetic_order": "ferromagnetic", "kind_of_order_is_decided_in_this_method": false, "net_moment_μB_per_formula_unit": 0.63, "formation_energy_with_spin_orbit_eV_per_atom": -0.331, "band_gap_with_spin_orbit_eV": 0.0, "states_at_fermi_level_with_spin_orbit_per_eV_per_atom": 0.96, "dimensions_of_bonding": 2, "is_polar": false, "nearest_neighbours_Å": {"Ba–Au": 3.42, "Ba–Zn": 3.45}, "neighbours": {"Ba1": "4 Zn at 3.45 Å and 5 Ba (1 at 3.85 and 4 at 4.06 Å)", "Ba2": "4 Au at 3.42 Å and 5 Ba (1 at 3.72 and 4 at 4.06 Å)", "Au": "8 Ba at 3.42 Å [cube]", "Zn": "8 Ba at 3.45 Å [cube]"}, "lowest_mixture_of_other_formulas": [{"formula": "Ba2Zn", "space_group": "I4/mmm", "share_of_atoms": 0.5, "formation_energy_eV_per_atom": -0.144, "structure_is_from": "the Materials Project"}, {"formula": "Ba3Au2", "space_group": "R-3", "share_of_atoms": 0.278, "formation_energy_eV_per_atom": -0.629, "structure_is_from": "the Materials Project"}, {"formula": "Ba3Au", "space_group": "P6_322", "share_of_atoms": 0.222, "formation_energy_eV_per_atom": -0.397, "structure_is_from": "our own calculations"}], "energy_above_that_mixture_meV_per_atom": 2}, "structure": {"cell": {"a": 4.056, "c": 15.2}, "sites": [["Ba", "2g", 0, 0, 0.3735], ["Ba", "2h", 0.5, 0.5, 0.1223], ["Au", "1a", 0, 0, 0], ["Zn", "1d", 0.5, 0.5, 0.5]], "relaxed_in": "r²SCAN+rVV10", "before_relaxation": {"source": "a calculated one from the Alexandria database", "space_group": "P4/mmm", "cell": {"a": 4.147, "c": 14.922}, "sites": [["Ba", "2g", 0, 0, 0.3712], ["Ba", "2h", 0.5, 0.5, 0.126], ["Au", "1a", 0, 0, 0], ["Zn", "1d", 0.5, 0.5, 0.5]]}}, "notes_on_the_results": {"notes": ["The strongest bonds, judged by their lengths, form layers, and the shortest contact between those is Ba–Ba at 4.77 Å.", "The relaxed crystal is itself among the listed phases, one from Alexandria.", "The magnetic order is undecided, since no order with opposed spins was tried. DFT often gives a metal weak moments that the real one lacks, so this one's may not be real."]}, "run_times": {"relaxation_and_ground_state": ["The learned potential PET-MAD, first guess at the structure, which DFT may not use (6 atoms): 13 s on 4 vCPUs (Intel Xeon).", "r²SCAN+rVV10 single point, 4 runs (6 atoms): from 8 s (144 k-points, light settings) to 22 s (144 k-points, spin-polarised, light settings) on 4 vCPUs (AMD EPYC), summing to 65 s.", "r²SCAN+rVV10 relaxation, 5 runs (6 atoms): from 9 s (243 k-points, 4 steps) to 35 s (392 k-points, spin-polarised, 4 steps) on 16 vCPUs (AMD EPYC), summing to 93 s.", "r²SCAN+rVV10 single point with band energies (6 atoms, 392 k-points, bands at 103 k-points, spin-polarised): 30 s on 16 vCPUs (AMD EPYC).", "r²SCAN+rVV10 single point with density of states (6 atoms, 98 k-points, 784-point k-mesh for the density of states, spin-polarised): 18 s on 16 vCPUs (AMD EPYC).", "r²SCAN+rVV10+SOC single point with density of states (6 atoms, 98 k-points, 784-point k-mesh for the density of states): 40 s on 16 vCPUs (AMD EPYC).", "Together these used 53 vCPU-minutes."]}}